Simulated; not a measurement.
{"formula": "AgInS2", "space_group": "Pna2_1", "property": "core-level binding energy in X-ray photoemission", "of": {"line": "S 2p3/2"}, "method": {"name": "HSE06 without the valence electrons' spin–orbit coupling, with a core electron taken out of one atom in a supercell of 32 atoms, and the valence electrons relaxed (ΔSCF)", "program": "dft", "known_error": "In our tests without moments, this calculation in HSE06 missed 25 measured lines of B to Ti by 0.45 eV on average, mostly on the low side."}, "notes": ["The hole leaves the supercell charged. The DFT code adds 0.35 eV for its periodic images, with the electrons' permittivity of 6.3 to 6.5 that it gives in r²SCAN.", "Counted from the valence band's top, an energy tells as much of that top as of the atom's charge, and a spectrum that is counted from the Fermi level would lie higher.", "The sites of S are numbered as the structure lists them, and a value without a site is the mean over its atoms.", "The energies are the calculation's own, with no measured line to set their scale. In the supercell, the DFT code's search for a lower state of the electrons was off. Satellites, vibrations and surfaces are left out.", "The remaining notes are on the crystal's structure and ground state.", "r²SCAN puts Cu's and Ag's filled d levels too high, so such a compound's gap is typically 0.6 to 1.1 eV too narrow, and can close."], "structure": {"cell": {"a": 7.049, "b": 8.297, "c": 6.744}, "sites": [["Ag", "4a", 0.0883, 0.124, 0], ["In", "4a", 0.0771, 0.6258, -0.0046], ["S", "4a", 0.0719, 0.6217, 0.3637], ["S", "4a", 0.0892, 0.1285, 0.3786]], "relaxed_in": "r²SCAN", "starting_structure": "a measured one from the Crystallography Open Database"}, "values": {"binding_energy_from_the_valence_band_top_eV": 160.54, "binding_energy_from_the_valence_band_top_by_site_eV": {"S1": 160.53, "S2": 160.55}, "counted_from": "the valence band's top"}, "ground_state": {"method": "r²SCAN", "program": "dft", "energy_above_hull_meV_per_atom": 0, "magnetic_order": "none"}, "notes_on_the_results": {"notes": ["The same calculation in plain r²SCAN gives a mean of 163.04 eV. Part of that difference is the core's own, and alike in all of the element's crystals."]}, "run_times": {"this_property": ["HSE06 single point (16 atoms, 32 k-points): 30 s on 16 vCPUs (AMD EPYC).", "r²SCAN DFPT permittivity and Born charges with their ground state (16 atoms, 96 k-points, 504-point k-mesh for the density and further k-points of its own for the field's response): 2.5 min on 16 vCPUs (AMD EPYC).", "pydefect, image-charge correction: 1 s on 4 vCPUs (Intel Xeon).", "HSE06 ΔSCF core-level binding energy from a ground state and a spin-polarised core-hole run, 2 runs (32 atoms, 16 k-points): 25 min each on 32 vCPUs (AMD EPYC).", "r²SCAN single point (16 atoms, 32 k-points): 23 s on 4 vCPUs (AMD EPYC).", "r²SCAN ΔSCF core-level binding energy from a ground state and a spin-polarised core-hole run, 2 runs (32 atoms, 16 k-points): 42 to 44 s each on 16 vCPUs (AMD EPYC).", "Together these used 27 vCPU-hours."]}}